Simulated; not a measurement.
{"formula": "SrSbO2F", "space_group": "P2_1/m", "property": "electric field gradients and quadrupole couplings", "method": {"name": "r²SCAN", "program": "dft", "known_error": "In our tests on 74 crystals, 83 quadrupole couplings of various elements lay typically 10% from the measured ones, and within 25% four times in five, though small ones can be far off."}, "notes": ["The gradients are for atoms at rest. Vzz is the tensor's principal value of largest size. A coupling is the size of eQVzz/h, for the isotope's tabulated quadrupole moment Q (Stone, IAEA, INDC(NDS)-0833, 2021). A site's number counts its element's sites in the structure's order.", "Spin–orbit coupling is left out, which can move the gradients at and beside Sb. In our tests it moved some heavy elements' by next to nothing, and Bi's in Bi₂Se₃ by over half.", "The remaining notes are on the crystal's structure and ground state.", "The gap in r²SCAN is typically 20 to 30% too narrow, by our tests."], "structure": {"cell": {"a": 6.42, "b": 4.056, "c": 7.772, "beta": 111.01}, "sites": [["Sr", "2e", 0.225, 0.25, 0.4557], ["Sb", "2e", 0.1766, 0.25, 0.9367], ["O", "2e", 0.0152, 0.25, 0.6752], ["O", "2e", 0.9462, 0.25, 0.0657], ["F", "2e", 0.5643, 0.25, 0.3882]], "relaxed_in": "r²SCAN", "starting_structure": "a calculated one from the Alexandria database"}, "values": {"sites": {"Sr": {"Vzz_1e21_V_per_m2": 7.48, "asymmetry": 0.24, "isotope": "87Sr", "quadrupole_coupling_size_MHz": 55.2, "highest_NQR_line_MHz": 9.16}, "Sb": {"Vzz_1e21_V_per_m2": -40.7, "asymmetry": 0.48, "Vzz_axis": "at 37° to its shortest bond (to O)", "isotope": "121Sb", "quadrupole_coupling_size_MHz": 534, "highest_NQR_line_MHz": 154}, "O1": {"Vzz_1e21_V_per_m2": 7.63, "asymmetry": 0.31, "isotope": "17O", "quadrupole_coupling_size_MHz": 4.72, "highest_NQR_line_MHz": 1.39}, "O2": {"Vzz_1e21_V_per_m2": -6.49, "asymmetry": 0.45, "isotope": "17O", "quadrupole_coupling_size_MHz": 4.02, "highest_NQR_line_MHz": 1.16}, "F": {"Vzz_1e21_V_per_m2": 0.78, "asymmetry": 0.65}}}, "ground_state": {"method": "r²SCAN", "program": "dft", "energy_above_hull_meV_per_atom": 59, "magnetic_order": "none"}, "notes_on_the_results": {"notes": ["By Löwdin's projections, Sb's p orbital along the axis of Vzz holds 0.89 electrons, and the two across it 0.54 each on average. These counts move charge from anions to cations, so they compare only between sites with like neighbours, and to about 0.03 electron. In our tests such counts followed large changes of a gradient, but not always those of about 10%."]}, "run_times": {"this_property": ["r²SCAN single point with electric field gradients (10 atoms, 200 k-points): 15 s on 4 vCPUs (AMD EPYC).", "r²SCAN single point (10 atoms, 200 k-points): 14 s on 4 vCPUs (AMD EPYC).", "Together these used 1.9 vCPU-minutes."]}}